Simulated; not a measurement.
{"what": "The least recoil energy that knocks Cl off a surface, as in sputtering and in the ion step of plasma atomic layer etching", "surface": "bare Cu(110), then modified (added Cl: 2 in the cell, or 2.8 per nm²)", "kick": "It's given to the Cl atom, along the outward normal.", "series": "Other records change the material, its ending, the modifier, its coverage, the kicked atoms or the angle.", "method": "Born–Oppenheimer molecular dynamics in plane-wave PAW DFT, with r²SCAN in VASP, a cutoff of 400 eV and no dipole correction. It has a shifted 2×2 mesh, Gaussian smearing of 0.2 eV, whose free energy it follows, and the PAW files Cl and Cu.", "search": "The kicked atoms are given one common velocity, and the rest start still, at 0 K. Velocity Verlet moves them on VASP's forces, with no thermostat and a time step that keeps each move under about 0.1 Å. As bonds stretch, the electrons are solved again from spin-polarised starts, and a lower state is taken. A trial near the threshold then goes back to about where that state became the lower. The energy that it still gains is added to the outward motion of the kicked atoms and their ligands. A trial ends once the leading atom has turned back, or has come clear, with whatever it carries, by 2.5 Å more than the covalent radii's sum and at least 4 Å, or by 0.8 Å less once it's over the whole slab and pulled by under 0.2 eV/Å. One that does neither in 1.6 ps or 700 steps, or that nears the slab's next image, counts as not leaving. One that is clear counts as leaving if it has energy to spare. That is its kinetic energy along the normal, less the binding that remains and the numerical drift of the total energy, of which a hot molecule, or one with atoms that weren't kicked, is charged only its rise's share. The binding comes from the slab and the fragment calculated apart, each neutral and as it stands. Kicks are tried until one that takes it off and one that doesn't lie within 6%. That assumes that a stronger kick never does less, which can fail where the atom runs into others or can take them with it. Where that seemed likely, a weaker kick was tried too.", "limits": "This is one site and one direction, and counts only the first flight. What leaves is taken to be neutral, and the electrons stay in their lowest state that was found. Their total spin is free to change, which a real flight may be too quick for, and would then cost more. There are no vibrations, which would spread the threshold, and no spin–orbit coupling, which would lower it for a heavy open-shell atom. It isn't the ion energy at which sputtering begins, since an ion passes on only part of its energy, and that has to be turned outwards.", "check_against_measurements": "Three thresholds in r²SCAN were checked against electron-beam damage. A threshold's largest part is the energy to free an atom, which was checked by 24 elements' cohesive energies, without zero-point or spin–orbit terms. In r²SCAN those are a mean of 0.36 eV (6%) off, and the differences between elements 0.51 eV (25%), of which 94% have the right sign. The three thresholds meet the marks that were set beforehand, but those differences miss theirs, of 20%, so a comparison between elemental solids is rough. Its bonds to other elements weren't checked.", "slab": "Cu₆₄Cl₂, over 72 Å². The slab was cut from the bulk crystal, with 8 atomic layers. The lowest 3 are held at the bulk's places. The modified layer is the lowest, in r²SCAN+rVV10 in our DFT code, of those that learned potentials proposed after 6,804 trial structures. A plasma leaves a layer that is less ordered, and often thicker. Its lattice is r²SCAN+rVV10's, from our DFT code. Its free atoms were relaxed in r²SCAN in VASP, to a largest force of 0.04 eV/Å.", "threshold_in_r²SCAN": {"eV": 3.91, "between_eV": [3.849, 4.061], "found": "where the spare energy vanishes, by interpolation", "the_Cl_leaves_just_above_it_as": "Cl", "ratio_to_the_frozen_removal_energy": 1.05}, "the_kicked_atoms": {"about": "In r²SCAN, before the kick. Bonds are judged by distance, up to 1.25 times the covalent radii's sum, but none is counted between a compound's cations, and only one for an H on a non-metal. Bader's charges scatter by about 0.1 e between like atoms.", "kicked_mass_Da": 35.5, "depth_of_the_Cl_under_the_highest_atom_Å": 0.0, "bonds_to_the_rest_Å": {"Cl–Cu": [2.23, 2.23]}, "Bader_charges_e": {"the_kicked_Cl": -0.53, "mean_of_the_atoms_that_hold_it": {"Cu": 0.21}}}, "frozen_removal_energy": {"about": "The energy to take the kicked atoms far away with every atom frozen, theirs and the slab's, as single points on the r²SCAN structure. The slab and the free atoms are each neutral, and each the lowest that a few starting spins led to. The other methods start from r²SCAN's electronic states, and only rVV10 has long-range dispersion. Nothing relaxes, so it's more than a desorption energy.", "eV": {"r²SCAN": 3.73, "r²SCAN+rVV10": 3.88, "PBEsol": 3.91, "RPBE": 3.18}, "the_methods": "agree that it costs energy", "spread_eV": 0.72, "spread_%_of_r²SCAN's": 19.4, "moments_in_r²SCAN_μB": {"free Cl": 1, "the slab that is left": 0.0}}, "trials_in_r²SCAN": [{"kick_eV": 3.849, "outcome": "Cl comes clear, but would fall back", "after_fs": 129, "steps_calculated": 38, "highest_rise_Å": 2.99, "kinetic_energy_along_the_normal_eV": 0.24, "binding_that_remains_eV": 0.42, "spare_eV": -0.07, "drift_of_the_total_energy_%_of_the_kick": -2.8}, {"kick_eV": 4.061, "outcome": "Cl leaves", "after_fs": 115, "steps_calculated": 36, "highest_rise_Å": 3.05, "kinetic_energy_along_the_normal_eV": 0.44, "binding_that_remains_eV": 0.4, "spare_eV": 0.16, "drift_of_the_total_energy_%_of_the_kick": -2.8}, {"kick_eV": 5.519, "outcome": "Cl leaves", "after_fs": 71, "steps_calculated": 33, "highest_rise_Å": 2.93, "kinetic_energy_along_the_normal_eV": 2.09, "binding_that_remains_eV": 0.53, "spare_eV": 1.66, "gained_by_changes_of_spin_state_eV": 0.01, "drift_of_the_total_energy_%_of_the_kick": -1.6}], "the_slowest_flight_that_left": {"about": "In r²SCAN, after the kick of 4.061 eV. The rise, the kinetic energy and the pull are along the normal, for the centre of mass of the kicked atoms with any ligands that hung on them, less any that have broken away. Their moment is that within the PAW spheres, which hold only part of it.", "columns": ["fs", "rise_Å", "kinetic_energy_eV", "the_cell's_potential_energy_eV", "pull_back_eV_per_Å", "moment_μB"], "rows": [[13.0, 0.59, 3.22, 0.82, 2.08, 0.0], [24.46, 1.03, 2.32, 1.68, 1.93, 0.0], [41.22, 1.56, 1.45, 2.49, 1.33, 0.0], [62.52, 2.09, 0.9, 3.03, 0.78, 0.0], [84.13, 2.52, 0.63, 3.29, 0.41, 0.0], [115.39, 3.05, 0.44, 3.41, 0.19, 0.0]], "hardest_pull_eV_per_Å": 2.1, "at_a_rise_of_Å": 0.67, "as_Cl_comes_clear": {"angle_from_the_normal_deg": 3, "kinetic_energy_of_its_sideways_motion_eV": 0.0, "kinetic_energy_of_the_slab_eV": 0.1, "largest_move_of_an_atom_of_the_slab_Å": 0.15}}, "least_energy_of_a_particle_that_could_give_the_kick": {"about": "By the kinematics of one elastic head-on collision, from the r²SCAN threshold. They hold only for one direct hit from behind the atom, as by an electron that has crossed a thin foil, and aren't thresholds for a plasma's ions.", "an_ion_eV": {"He": 10.7, "Ne": 4.23, "Ar": 3.93, "Kr": 4.68, "Xe": 5.84}, "an_electron_keV": 59.7}, "tests_of_the_method": {"The frozen removal energy in r²SCAN on a Γ-centred 3×5 mesh": {"eV": 3.72, "difference_eV": -0.01, "difference_%": -0.3}}, "structure": {"about": "In Å, with atoms counted from 0.", "cell": [[10.07, 0.0, 0.0], [0.0, 7.121, 0.0], [0.0, 0.0, 24.6]], "symbols": ["Cu", "Cu", "Cu", "Cu", "Cu", "Cu", "Cu", "Cu", "Cu", "Cu", "Cu", "Cu", "Cu", "Cu", "Cu", "Cu", "Cu", "Cu", "Cu", "Cu", "Cu", "Cu", "Cu", "Cu", "Cu", "Cu", "Cu", "Cu", "Cu", "Cu", "Cu", "Cu", "Cu", "Cu", "Cu", "Cu", "Cu", "Cu", "Cu", "Cu", "Cu", "Cu", "Cu", "Cu", "Cu", "Cu", "Cu", "Cu", "Cu", "Cu", "Cu", "Cu", "Cu", "Cu", "Cu", "Cu", "Cu", "Cu", "Cu", "Cu", "Cu", "Cu", "Cu", "Cu", "Cl", "Cl"], "positions": [[1.259, 1.78, 2.0], [1.259, 5.34, 2.0], [3.776, 1.78, 2.0], [3.776, 5.34, 2.0], [6.294, 1.78, 2.0], [6.294, 5.34, 2.0], [8.811, 1.78, 2.0], [8.811, 5.34, 2.0], [2.518, 3.56, 3.259], [2.518, 0.0, 3.259], [5.035, 3.56, 3.259], [5.035, 0.0, 3.259], [7.552, 3.56, 3.259], [7.552, 0.0, 3.259], [0.0, 3.56, 3.259], [0.0, 0.0, 3.259], [3.776, 5.34, 4.518], [3.776, 1.78, 4.518], [6.294, 5.34, 4.518], [6.294, 1.78, 4.518], [8.811, 5.34, 4.518], [8.811, 1.78, 4.518], [1.259, 5.34, 4.518], [1.259, 1.78, 4.518], [5.034, 0.0, 5.81], [5.036, 3.56, 5.81], [7.543, 0.0, 5.805], [7.549, 3.56, 5.793], [0.007, 0.0, 5.788], [-0.007, 3.56, 5.789], [2.521, 0.0, 5.794], [2.527, 3.56, 5.805], [6.291, 1.787, 7.077], [6.291, 5.334, 7.077], [8.808, 1.782, 7.07], [8.808, 5.339, 7.07], [1.261, 1.779, 7.07], [1.261, 5.342, 7.07], [3.778, 1.773, 7.077], [3.778, 5.347, 7.077], [7.556, 3.56, 8.376], [7.56, 0.0, 8.343], [0.001, 3.56, 8.331], [-0.002, 0.0, 8.331], [2.509, 3.56, 8.343], [2.513, 0.0, 8.377], [5.033, 3.56, 8.381], [5.036, 0.0, 8.381], [8.813, 5.327, 9.653], [8.813, 1.793, 9.653], [1.255, 5.353, 9.653], [1.255, 1.767, 9.653], [3.772, 5.331, 9.628], [3.772, 1.79, 9.628], [6.296, 5.35, 9.628], [6.296, 1.77, 9.627], [-0.025, 0.0, 10.799], [0.023, 3.56, 10.799], [2.475, 0.0, 10.904], [2.496, 3.56, 10.795], [5.07, 0.0, 10.899], [4.998, 3.56, 10.9], [7.572, 0.0, 10.795], [7.594, 3.56, 10.905], [6.288, 3.556, 12.716], [3.781, 0.006, 12.716]], "held_atoms": [0, 1, 2, 3, 4, 5, 6, 7, 8, 9, 10, 11, 12, 13, 14, 15, 16, 17, 18, 19, 20, 21, 22, 23], "kicked_atoms": [64], "direction_of_the_kick": [0, 0, 1], "moves_of_over_0.2_Å_by_the_end_of_the_trial_at_4.061_eV": {"Cl 64": [0.05, 0.0, 3.05]}}, "run_times": ["r²SCAN relaxation in VASP (66 atoms): 1,253 s on 32 vCPUs (Intel Xeon).", "single point in VASP (r²SCAN), 7 runs (65 to 66 atoms): 304 to 1,041 s each on 32 vCPUs (AMD EPYC, Intel Xeon).", "single points of a free atom or molecule in VASP, in several spin states (r²SCAN) (1 atoms): 31 s on 16 vCPUs (AMD EPYC).", "a leg of a r²SCAN trajectory in VASP, 5 runs (66 atoms): 1,059 to 5,934 s each on 32 vCPUs (AMD EPYC).", "single points in VASP (r²SCAN, r²SCAN+rVV10, PBEsol, RPBE), 2 runs (65 to 66 atoms): 324 to 394 s each on 32 vCPUs (AMD EPYC, Intel Xeon).", "single points of a free atom or molecule in VASP, in several spin states (r²SCAN, r²SCAN+rVV10, PBEsol, RPBE) (1 atoms): 41 s on 16 vCPUs (AMD EPYC).", "r²SCAN single point in VASP, with Bader's charges by critic2 (66 atoms): 320 s on 32 vCPUs (AMD EPYC)."]}